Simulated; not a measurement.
{"series": "The ions of RhCl₃₋ₙBrₙ, in the gas", "what_changes": "the number of Cl ligands that Br replaces, n", "about": "These values are gathered from the members' own records, and the series may have further members that aren't given here. A pair of members is compared in the methods that have both. The methods disagree on it if two put it in opposite orders, each by more than any stated margin, and it's otherwise too close to tell if one is within that margin. Signs are counted likewise. A percentage is null where the mean size is within the margin. Agreement between methods doesn't show that they're right.", "quantities": [{"quantity": "the vertical ionisation energy, in eV", "methods_and_checks": ["Single points in PySCF, in a triple-zeta basis with diffuse functions (quadruple zeta for CCSD(T)), on ωB97X-D3(BJ) structures, with a shared spin–orbit shift and, unless the value is vertical, zero-point energy. A member may never have been made. The check that follows covers only the members that are marked as within it. On 24 measured vertical ionisation energies of transition metals' compounds (d⁰ and d¹⁰ halides and oxides, metallocenes and two carbonyls), ωB97M-V is off by a mean of 0.22 eV (2.3%), which passes the limit of 5% that was set beforehand, as do its trends."], "members": [{"member": "RhCl3", "note": "The methods disagree on the spin of RhCl3: the triplet is lower in PBE0-D3(BJ) and r²SCAN-D4, by up to 0.24 eV. The relaxed RhCl3 is taken as the singlet in every method. The methods disagree on the spin of RhCl3: the quintet is lower in r²SCAN-D4, by up to 0.02 eV. The relaxed RhCl3 is taken as the singlet in every method. Its own record has more doubts.", "ωB97M-V": 10.26, "PBE0-D3(BJ)": 9.96, "r²SCAN-D4": 9.66, "B2GP-PLYP-D3(BJ)": 10.32, "CCSD(T)": 10.03}, {"member": "RhCl2Br", "note": "The methods disagree on the spin of RhCl2Br: the triplet is lower in PBE0-D3(BJ) and r²SCAN-D4, by up to 0.27 eV. The relaxed RhCl2Br is taken as the singlet in every method. The methods disagree on the spin of RhCl2Br: the quintet is lower in r²SCAN-D4, by up to 0.03 eV. The relaxed RhCl2Br is taken as the singlet in every method.", "ωB97M-V": 10.0, "PBE0-D3(BJ)": 9.7, "r²SCAN-D4": 9.42, "B2GP-PLYP-D3(BJ)": 9.54, "CCSD(T)": 9.77}, {"member": "RhClBr2", "note": "The methods disagree on the spin of RhClBr2: the triplet is lower in PBE0-D3(BJ) and r²SCAN-D4, by up to 0.22 eV. The relaxed RhClBr2 is taken as the singlet in every method. The methods disagree on the spin of RhClBr2: the quintet is lower in r²SCAN-D4, by up to 0.05 eV. The relaxed RhClBr2 is taken as the singlet in every method. Its own record has more doubts.", "ωB97M-V": 9.81, "PBE0-D3(BJ)": 9.49, "r²SCAN-D4": 9.22, "B2GP-PLYP-D3(BJ)": 10.01, "CCSD(T)": 9.56}, {"member": "RhBr3", "note": "The methods disagree on the spin of RhBr3: the triplet is lower in PBE0-D3(BJ) and r²SCAN-D4, by up to 0.19 eV. The relaxed RhBr3 is taken as the singlet in every method. The methods disagree on the spin of RhBr3: the quintet is lower in r²SCAN-D4, by up to 0.06 eV. The relaxed RhBr3 is taken as the singlet in every method. Its own record has more doubts.", "ωB97M-V": 9.64, "PBE0-D3(BJ)": 9.31, "r²SCAN-D4": 9.05, "B2GP-PLYP-D3(BJ)": 9.91, "CCSD(T)": 9.39}], "agreement": {"margin": 0.05, "all methods": {"on_each_member's_sign": {"agree": 4, "disagree": 0}, "on_each_pair's_order": {"agree": 4, "disagree": 2}}, "PBE0-D3(BJ) against ωB97M-V": {"on_each_member's_sign": {"agree": 4, "disagree": 0}, "on_each_pair's_order": {"agree": 6, "disagree": 0}, "mean_difference": -0.312, "mean_absolute_difference_as_percent_of_the_mean_size": 3.1, "mean_absolute_difference_in_changes_between_members_as_percent_of_their_mean_size": 5.4}, "r²SCAN-D4 against ωB97M-V": {"on_each_member's_sign": {"agree": 4, "disagree": 0}, "on_each_pair's_order": {"agree": 6, "disagree": 0}, "mean_difference": -0.59, "mean_absolute_difference_as_percent_of_the_mean_size": 5.9, "mean_absolute_difference_in_changes_between_members_as_percent_of_their_mean_size": 2.9}, "B2GP-PLYP-D3(BJ) against ωB97M-V": {"on_each_member's_sign": {"agree": 4, "disagree": 0}, "on_each_pair's_order": {"agree": 4, "disagree": 2}, "mean_difference": 0.0175, "mean_absolute_difference_as_percent_of_the_mean_size": 2.5, "mean_absolute_difference_in_changes_between_members_as_percent_of_their_mean_size": 113.7}, "CCSD(T) against ωB97M-V": {"on_each_member's_sign": {"agree": 4, "disagree": 0}, "on_each_pair's_order": {"agree": 6, "disagree": 0}, "mean_difference": -0.24, "mean_absolute_difference_as_percent_of_the_mean_size": 2.4, "mean_absolute_difference_in_changes_between_members_as_percent_of_their_mean_size": 3.9}}}, {"quantity": "the adiabatic ionisation energy, in eV", "methods_and_checks": ["Single points in PySCF, in a triple-zeta basis with diffuse functions (quadruple zeta for CCSD(T)), on ωB97X-D3(BJ) structures, with a shared spin–orbit shift and, unless the value is vertical, zero-point energy. A member may never have been made. Each ion has the lowest form that any start reached. Other isomers weren't searched for, and may lie lower. The check that follows covers only the members that are marked as within it. On 23 measured adiabatic ionisation energies of transition metals' compounds (small oxides, carbonyls, Cp compounds and three monofluorides), ωB97M-V is off by a mean of 0.22 eV (2.9%), which passes the limit of 5% that was set beforehand, as do its trends."], "members": [{"member": "RhCl3", "note": "The methods disagree on the spin of RhCl3: the triplet is lower in PBE0-D3(BJ) and r²SCAN-D4, by up to 0.24 eV. The relaxed RhCl3 is taken as the singlet in every method. The methods disagree on the spin of RhCl3: the quintet is lower in r²SCAN-D4, by up to 0.02 eV. The relaxed RhCl3 is taken as the singlet in every method. Its own record has more doubts.", "ωB97M-V": 10.31, "PBE0-D3(BJ)": 9.81, "r²SCAN-D4": 9.42, "B2GP-PLYP-D3(BJ)": 9.77, "CCSD(T)": 10.01}, {"member": "RhCl2Br", "note": "The methods disagree on the spin of RhCl2Br: the triplet is lower in PBE0-D3(BJ) and r²SCAN-D4, by up to 0.27 eV. The relaxed RhCl2Br is taken as the singlet in every method. The methods disagree on the spin of RhCl2Br: the quintet is lower in r²SCAN-D4, by up to 0.03 eV. The relaxed RhCl2Br is taken as the singlet in every method. Its own record has more doubts.", "ωB97M-V": 10.01, "PBE0-D3(BJ)": 9.51, "r²SCAN-D4": 9.14, "B2GP-PLYP-D3(BJ)": 9.46, "CCSD(T)": 9.71}, {"member": "RhClBr2", "note": "The methods disagree on the spin of RhClBr2: the triplet is lower in PBE0-D3(BJ) and r²SCAN-D4, by up to 0.22 eV. The relaxed RhClBr2 is taken as the singlet in every method. The methods disagree on the spin of RhClBr2: the quintet is lower in r²SCAN-D4, by up to 0.05 eV. The relaxed RhClBr2 is taken as the singlet in every method. Its own record has more doubts.", "ωB97M-V": 9.87, "PBE0-D3(BJ)": 9.35, "r²SCAN-D4": 8.99, "B2GP-PLYP-D3(BJ)": 9.3, "CCSD(T)": 9.56}, {"member": "RhBr3", "note": "The methods disagree on the spin of RhBr3: the triplet is lower in PBE0-D3(BJ) and r²SCAN-D4, by up to 0.19 eV. The relaxed RhBr3 is taken as the singlet in every method. The methods disagree on the spin of RhBr3: the quintet is lower in r²SCAN-D4, by up to 0.06 eV. The relaxed RhBr3 is taken as the singlet in every method. Its own record has more doubts.", "ωB97M-V": 9.73, "PBE0-D3(BJ)": 9.19, "r²SCAN-D4": 8.83, "B2GP-PLYP-D3(BJ)": 9.17, "CCSD(T)": 9.41}], "agreement": {"margin": 0.05, "all methods": {"on_each_member's_sign": {"agree": 4, "disagree": 0}, "on_each_pair's_order": {"agree": 6, "disagree": 0}}, "PBE0-D3(BJ) against ωB97M-V": {"on_each_member's_sign": {"agree": 4, "disagree": 0}, "on_each_pair's_order": {"agree": 6, "disagree": 0}, "mean_difference": -0.515, "mean_absolute_difference_as_percent_of_the_mean_size": 5.2, "mean_absolute_difference_in_changes_between_members_as_percent_of_their_mean_size": 7.4}, "r²SCAN-D4 against ωB97M-V": {"on_each_member's_sign": {"agree": 4, "disagree": 0}, "on_each_pair's_order": {"agree": 6, "disagree": 0}, "mean_difference": -0.885, "mean_absolute_difference_as_percent_of_the_mean_size": 8.9, "mean_absolute_difference_in_changes_between_members_as_percent_of_their_mean_size": 5.3}, "B2GP-PLYP-D3(BJ) against ωB97M-V": {"on_each_member's_sign": {"agree": 4, "disagree": 0}, "on_each_pair's_order": {"agree": 6, "disagree": 0}, "mean_difference": -0.555, "mean_absolute_difference_as_percent_of_the_mean_size": 5.6, "mean_absolute_difference_in_changes_between_members_as_percent_of_their_mean_size": 5.3}, "CCSD(T) against ωB97M-V": {"on_each_member's_sign": {"agree": 4, "disagree": 0}, "on_each_pair's_order": {"agree": 6, "disagree": 0}, "mean_difference": -0.307, "mean_absolute_difference_as_percent_of_the_mean_size": 3.1, "mean_absolute_difference_in_changes_between_members_as_percent_of_their_mean_size": 3.7}}}, {"quantity": "the adiabatic electron affinity, in eV", "methods_and_checks": ["Single points in PySCF, in a triple-zeta basis with diffuse functions (quadruple zeta for CCSD(T)), on ωB97X-D3(BJ) structures, with a shared spin–orbit shift and, unless the value is vertical, zero-point energy. A member may never have been made. Each ion has the lowest form that any start reached. Other isomers weren't searched for, and may lie lower. The check that follows covers only the members that are marked as within it. On 36 measured adiabatic electron affinities of transition metals' compounds (mostly oxides and carbonyls, with only two halides), ωB97M-V is off by a mean of 0.20 eV (9.8%), which passes the limit of 12% that was set beforehand, as do its trends."], "members": [{"member": "RhCl3", "note": "The methods disagree on the spin of RhCl3: the triplet is lower in PBE0-D3(BJ) and r²SCAN-D4, by up to 0.24 eV. The relaxed RhCl3 is taken as the singlet in every method. The methods disagree on the spin of RhCl3: the quintet is lower in r²SCAN-D4, by up to 0.02 eV. The relaxed RhCl3 is taken as the singlet in every method. Its own record has more doubts.", "ωB97M-V": 4.24, "PBE0-D3(BJ)": 4.12, "r²SCAN-D4": 3.94, "B2GP-PLYP-D3(BJ)": 3.95, "CCSD(T)": 4.14}, {"member": "RhCl2Br", "note": "The methods disagree on the spin of RhCl2Br: the triplet is lower in PBE0-D3(BJ) and r²SCAN-D4, by up to 0.27 eV. The relaxed RhCl2Br is taken as the singlet in every method. The methods disagree on the spin of RhCl2Br: the quintet is lower in r²SCAN-D4, by up to 0.03 eV. The relaxed RhCl2Br is taken as the singlet in every method. Its own record has more doubts.", "ωB97M-V": 4.22, "PBE0-D3(BJ)": 4.11, "r²SCAN-D4": 3.94, "B2GP-PLYP-D3(BJ)": 3.88, "CCSD(T)": 4.11}, {"member": "RhClBr2", "note": "The methods disagree on the spin of RhClBr2: the triplet is lower in PBE0-D3(BJ) and r²SCAN-D4, by up to 0.22 eV. The relaxed RhClBr2 is taken as the singlet in every method. The methods disagree on the spin of RhClBr2: the quintet is lower in r²SCAN-D4, by up to 0.05 eV. The relaxed RhClBr2 is taken as the singlet in every method. Its own record has more doubts.", "ωB97M-V": 4.21, "PBE0-D3(BJ)": 4.09, "r²SCAN-D4": 3.93, "B2GP-PLYP-D3(BJ)": 3.81, "CCSD(T)": 4.07}, {"member": "RhBr3", "note": "The methods disagree on the spin of RhBr3: the triplet is lower in PBE0-D3(BJ) and r²SCAN-D4, by up to 0.19 eV. The relaxed RhBr3 is taken as the singlet in every method. The methods disagree on the spin of RhBr3: the quintet is lower in r²SCAN-D4, by up to 0.06 eV. The relaxed RhBr3 is taken as the singlet in every method. Its own record has more doubts.", "ωB97M-V": 4.2, "PBE0-D3(BJ)": 4.08, "r²SCAN-D4": 3.93, "B2GP-PLYP-D3(BJ)": 3.73, "CCSD(T)": 4.04}], "agreement": {"margin": 0.05, "all methods": {"on_each_member's_sign": {"agree": 4, "disagree": 0}, "on_each_pair's_order": {"agree": 0, "disagree": 0, "too_close_to_tell": 6}}, "PBE0-D3(BJ) against ωB97M-V": {"on_each_member's_sign": {"agree": 4, "disagree": 0}, "on_each_pair's_order": {"agree": 0, "disagree": 0, "too_close_to_tell": 6}, "mean_difference": -0.117, "mean_absolute_difference_as_percent_of_the_mean_size": 2.8, "mean_absolute_difference_in_changes_between_members_as_percent_of_their_mean_size": null}, "r²SCAN-D4 against ωB97M-V": {"on_each_member's_sign": {"agree": 4, "disagree": 0}, "on_each_pair's_order": {"agree": 0, "disagree": 0, "too_close_to_tell": 6}, "mean_difference": -0.282, "mean_absolute_difference_as_percent_of_the_mean_size": 6.7, "mean_absolute_difference_in_changes_between_members_as_percent_of_their_mean_size": null}, "B2GP-PLYP-D3(BJ) against ωB97M-V": {"on_each_member's_sign": {"agree": 4, "disagree": 0}, "on_each_pair's_order": {"agree": 0, "disagree": 0, "too_close_to_tell": 6}, "mean_difference": -0.375, "mean_absolute_difference_as_percent_of_the_mean_size": 8.9, "mean_absolute_difference_in_changes_between_members_as_percent_of_their_mean_size": null}, "CCSD(T) against ωB97M-V": {"on_each_member's_sign": {"agree": 4, "disagree": 0}, "on_each_pair's_order": {"agree": 0, "disagree": 0, "too_close_to_tell": 6}, "mean_difference": -0.127, "mean_absolute_difference_as_percent_of_the_mean_size": 3.0, "mean_absolute_difference_in_changes_between_members_as_percent_of_their_mean_size": null}}}, {"quantity": "the peak of the total cross section for ionisation by electrons, in Å²", "methods_and_checks": ["The binary-encounter-Bethe (BEB) model, on PySCF's Hartree–Fock orbitals with its threshold moved to DFT's ionisation energy, or on G₀W₀'s levels from ωB97X-D3(BJ). Both have core potentials beyond Ne. On 1 measured peak cross section of a transition metal's compound, BEB on Hartree–Fock's levels is off by 0.30 Å² (2.0%), but that is too few to judge."], "members": [{"member": "RhCl3", "note": "The methods disagree on the spin of RhCl3: the triplet is lower in PBE0-D3(BJ) and r²SCAN-D4, by up to 0.24 eV. The relaxed RhCl3 is taken as the singlet in every method. The methods disagree on the spin of RhCl3: the quintet is lower in r²SCAN-D4, by up to 0.02 eV. The relaxed RhCl3 is taken as the singlet in every method.", "BEB on Hartree–Fock's levels": 13.8, "BEB on G₀W₀'s levels": 15.8}, {"member": "RhCl2Br", "note": "The methods disagree on the spin of RhCl2Br: the triplet is lower in PBE0-D3(BJ) and r²SCAN-D4, by up to 0.27 eV. The relaxed RhCl2Br is taken as the singlet in every method. The methods disagree on the spin of RhCl2Br: the quintet is lower in r²SCAN-D4, by up to 0.03 eV. The relaxed RhCl2Br is taken as the singlet in every method.", "BEB on Hartree–Fock's levels": 14.6, "BEB on G₀W₀'s levels": 16.7}, {"member": "RhClBr2", "note": "The methods disagree on the spin of RhClBr2: the triplet is lower in PBE0-D3(BJ) and r²SCAN-D4, by up to 0.22 eV. The relaxed RhClBr2 is taken as the singlet in every method. The methods disagree on the spin of RhClBr2: the quintet is lower in r²SCAN-D4, by up to 0.05 eV. The relaxed RhClBr2 is taken as the singlet in every method.", "BEB on Hartree–Fock's levels": 15.1, "BEB on G₀W₀'s levels": 17.6}, {"member": "RhBr3", "note": "The methods disagree on the spin of RhBr3: the triplet is lower in PBE0-D3(BJ) and r²SCAN-D4, by up to 0.19 eV. The relaxed RhBr3 is taken as the singlet in every method. The methods disagree on the spin of RhBr3: the quintet is lower in r²SCAN-D4, by up to 0.06 eV. The relaxed RhBr3 is taken as the singlet in every method.", "BEB on Hartree–Fock's levels": 16.4, "BEB on G₀W₀'s levels": 18.6}], "agreement": {"BEB on G₀W₀'s levels against BEB on Hartree–Fock's levels": {"on_each_member's_sign": {"agree": 4, "disagree": 0}, "on_each_pair's_order": {"agree": 6, "disagree": 0}, "mean_difference": 2.2, "mean_absolute_difference_as_percent_of_the_mean_size": 14.7, "mean_absolute_difference_in_changes_between_members_as_percent_of_their_mean_size": 19.3}}}, {"quantity": "the mean static electronic polarisability, in Å³", "methods_and_checks": ["ωB97M-V without its VV10 term, in PySCF, with all electrons in x2c-TZVPPall and diffuse functions. The polarisability is the electronic part alone, from the dipole in small static fields. The check that follows covers only the members that are marked as within it. On 16 measured polarisabilities (of hydrides, halides, three metallocenes and OsO4), ωB97M-V is off by a mean of 0.31 Å³ (3.6%), which passes the limit of 6% that was set beforehand, as do its trends."], "members": [{"member": "RhCl3", "note": "The methods disagree on the spin of RhCl3: the triplet is lower in PBE0-D3(BJ) and r²SCAN-D4, by up to 0.24 eV. The relaxed RhCl3 is taken as the singlet in every method. The methods disagree on the spin of RhCl3: the quintet is lower in r²SCAN-D4, by up to 0.02 eV. The relaxed RhCl3 is taken as the singlet in every method.", "ωB97M-V": 12.4}, {"member": "RhCl2Br", "note": "The methods disagree on the spin of RhCl2Br: the triplet is lower in PBE0-D3(BJ) and r²SCAN-D4, by up to 0.27 eV. The relaxed RhCl2Br is taken as the singlet in every method. The methods disagree on the spin of RhCl2Br: the quintet is lower in r²SCAN-D4, by up to 0.03 eV. The relaxed RhCl2Br is taken as the singlet in every method.", "ωB97M-V": 13.6}, {"member": "RhClBr2", "note": "The methods disagree on the spin of RhClBr2: the triplet is lower in PBE0-D3(BJ) and r²SCAN-D4, by up to 0.22 eV. The relaxed RhClBr2 is taken as the singlet in every method. The methods disagree on the spin of RhClBr2: the quintet is lower in r²SCAN-D4, by up to 0.05 eV. The relaxed RhClBr2 is taken as the singlet in every method.", "ωB97M-V": 14.8}, {"member": "RhBr3", "note": "The methods disagree on the spin of RhBr3: the triplet is lower in PBE0-D3(BJ) and r²SCAN-D4, by up to 0.19 eV. The relaxed RhBr3 is taken as the singlet in every method. The methods disagree on the spin of RhBr3: the quintet is lower in r²SCAN-D4, by up to 0.06 eV. The relaxed RhBr3 is taken as the singlet in every method.", "ωB97M-V": 15.9}]}]}